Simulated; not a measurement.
{"formula": "CaGa2Se4", "space_group": "I422", "property": "point defect", "of": {"defect": "F on Se's site"}, "method": {"name": "HSE06 supercell at one k-point, with the atoms held where r²SCAN+rVV10 left them after a search in PBEsol, and corrected for its size", "program": "VASP 6.6.1, with our DFT code for the band gap and the permittivities, and pydefect 0.10.1 for the correction"}, "notes": ["Charges from +1 to −1 were calculated, in a supercell of 56 atoms whose images lie 12.3 Å apart. There, at one mean-value k-point, away from Γ, VASP relaxed twelve defect structures with PBEsol, and then, with r²SCAN+rVV10, the best at each charge that the defect held. A relaxation stops, often at its first step in the second functional, once it is predicted to gain under 4 meV more in the first or 8 meV in the second, and that gain is counted. One that runs out of steps may have up to 50 meV left. The size correction (after Kumagai and Oba) uses a static permittivity of 11.6 to 18.2 by axis.", "Only the nearest neighbours are listed, so longer bonds may be left out.", "The remaining notes are on the crystal's structure and ground state.", "The gap in r²SCAN+rVV10 is typically 20 to 30% too narrow, by our tests."], "caution": "Some of these results are doubtful; see the notes after them.", "structure": {"cell": {"a": 7.487, "c": 6.196}, "sites": [["Ca", "2a", 0, 0, 0], ["Ga", "4c", 0, 0.5, 0], ["Se", "8j", 0.1749, 0.6749, 0.25]], "relaxed_in": "r²SCAN+rVV10", "starting_structure": "a calculated one from the Alexandria database"}, "values": {"host_band_gap_eV": 2.63, "stable_charges": [1, -1], "further_charges_may_be_stable": true, "transition_levels": [{"charges": "+1/-1", "above_valence_band_eV": 1.75, "below_conduction_band_eV": 0.87}]}, "ground_state": {"method": "r²SCAN+rVV10", "program": "our DFT code", "energy_above_hull_meV_per_atom": 34, "magnetic_order": "none"}, "notes_on_the_results": {"notes": ["VASP then ran HSE06 on three of the defect's structures and on the perfect cell, with the atoms held. Those are the states that were stable in r²SCAN or might become so, and the hybrid hasn't tested any other charge. The valence-band top is the perfect cell's highest level, moved by r²SCAN's step from its k-point to the true top, and the gap of 2.6 eV is HSE06's by our DFT code.", "As the Fermi level rises through the gap, the defect's charge goes from +1 to −1. (+1/−1) lies 1.75 eV above the valence-band top and 0.87 eV below the conduction-band bottom. It takes more than one electron at once, but there the charge 0 lies 0.10 eV higher, so near that a negative U isn't shown.", "Counting from the valence-band top, the study from r²SCAN+rVV10's energies, in the same gap, has (+1/−1) at 1.59 eV.", "At a charge of +1, it has 1 Ga at 1.88 Å and 1 Ca at 2.30 Å, where Se had 2 Ga at 2.41 Å and 2 Ca at 3.17 Å (of which 1 Ca is now 4.34 Å away and 1 Ga is now 3.72 Å away), and lies 1.0 Å off the site, and one Ga atom has moved 1.0 Å away from the defect's site. At a charge of −1, it has 1 Ga at 1.93 Å and 1 Ca at 2.22 Å, where Se had 2 Ga at 2.41 Å and 2 Ca at 3.17 Å (of which 1 Ca is now 4.57 Å away and 1 Ga is now 2.68 Å away), and lies 1.3 Å off the site, and one Ga atom has moved 0.8 Å towards the defect's site.", "HSE06 often makes so wide a gap too narrow, by a few tenths of an eV or, in the widest, by over 2 eV, so levels may lie further from one edge or both than is given, and one just inside the true gap may be missed.", "The remaining notes are on the crystal's structure and ground state.", "The crystal lies 34 meV per atom above another structure of this formula, a measured one (COD 1537523) in space group Fddd."], "on_the_method": {"known_error": "Twenty donors' levels were 0.13 eV from measured ones on average, but the eight deeper than 0.1 eV were 0.3 off and the worst 1.2."}}, "run_times": {"this_property": ["Our DFT code, r²SCAN single point, 2 runs (7 atoms): 6 s (45 k-points) and 11 s (6×6×6 k-mesh) on 4 vCPUs (AMD EPYC).", "Our DFT code, r²SCAN single point with band energies, 4 runs (7 atoms): from 4 s (5×5×5 k-mesh, bands at 4 k-points) to 14 s (45 k-points, bands at 61 k-points) on 4 vCPUs (AMD EPYC), summing to 35 s.", "Our DFT code, HSE06 single point with band energies (7 atoms, 45 k-points, bands at 6 k-points): 69 s on 16 vCPUs (Intel Xeon).", "Our DFT code, r²SCAN DFPT Γ-point phonons, permittivity and Born charges with their ground state (7 atoms, 5×5×5 k-mesh, further k-points of its own for the field's response): 53 s on 16 vCPUs (Intel Xeon).", "pydefect, finite-size charge corrections, 13 runs: 2 to 4 s each on 4 vCPUs, summing to 38 s.", "Its runs, timed or not, include those on the perfect crystal, and the semilocal search for the defect's structures."]}}